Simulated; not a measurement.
{"material": "amorphous In₆₄Sn₃₆ oxide", "family": "amorphous oxide semiconductors", "design": {"base": "In", "second": "Sn", "second_percent": 36, "third": null, "third_percent": 0, "fourth": null, "fourth_percent": 0}, "nominal_atomic_percent": {"In": 23.88, "O": 62.69, "Sn": 13.43}, "method": "One cell of this glass, which learned potentials quenched from the melt and DFT then relaxed. One cell's values scatter about the glass's. Springs kept the hot anions from pairing. So fast a quench leaves more disorder than a real glass has, and the composition may really crystallise or unmix. VASP then calculated the cells in r²SCAN+rVV10 at one k-point, without spin. A cell counts as relaxed if no force is over 0.15 eV/Å. A learned potential proposes how the ions follow a strain or a field, and directions in which it slides are pinned. That can leave one cell's modulus a fifth too high. The moduli are Voigt's averages, an upper bound. Neighbours are counted within 1.32 times the cation's usual distance to its three nearest anions, and their means are over the cations. The mean bond length averages each kind of bond's median. The formation energy is from the elements' crystals and molecules, whose runs had their own cutoff and k-meshes, with no correction. The electrons' responses are plain r²SCAN's. ε∞ is from our DFT code, by perturbation theory on a 3×3×3 mesh, with the cells as VASP had relaxed them. The ions' part of κ is VASP's, with Born charges from a finite field at one k-point. The spectrum is VASP's, of independent electrons on a 3×3×3 mesh, with the empty bands raised by HSE06's shift. Tauc's line is fitted where α is 30,000 to 200,000 per cm, and no gap is given where it ends well below the cells' lowest transitions. The index is at 633 nm, from our DFT code's ε∞, with that spectrum's dispersion.", "check_against_measurements": {"summary": "Against measurements on dense films and bulk glasses of oxides and oxynitrides, this method's mean error, and its root-mean-square error in a change, were: density 1% low and 5% (45 cases); Young's modulus 18% low and 21% (29 cases); index 1% high and 3% (34 cases); dielectric constant κ 3% low and 37% (76 cases); Tauc gap 13% low and 23% (31 cases, and 1 with no value). Over amorphous materials of all sorts, they were 1% high and 2% for 50 bond lengths, and 1% high and 13% for 53 coordination numbers. No formation energy or thermal conductivity was compared. Those cases had ε∞ from VASP's finite field at one k-point, so the index and κ with our DFT code's ε∞ haven't been compared with measurements.", "properties": {"density": {"bar": "met", "least_change_taken_as_resolved": "12%"}, "Young's modulus": {"bar": "missed, with an error in a change of 21% (23% among films), against a bar of 11% and 64% for predicting no change", "least_change_taken_as_resolved": "26%"}, "refractive index": {"bar": "missed, with an error in a change of 4.1% among films, against a bar of 3.5% and 19% for predicting no change", "least_change_taken_as_resolved": "7%"}, "dielectric constant κ": {"bar": "missed, with an error in a change of 37% (45% among films), against a bar of 15% and 90% for predicting no change", "least_change_taken_as_resolved": "57%"}, "mean bond length": {"bar": "missed, with an error in a change of 2.7% among films, against a bar of 2% and 22% for predicting no change", "least_change_taken_as_resolved": "4%"}, "mean coordination number": {"bar": "missed, with an error in a change of 13% (15% among films), against a bar of 10% and 69% for predicting no change", "least_change_taken_as_resolved": "17%"}}}, "atoms_in_the_cell": {"In": 24, "O": 64, "Sn": 14}, "density_g_per_cm3": 6.903, "youngs_modulus_gpa": 129.512, "mean_coordination": 5.737, "mean_bond_length_angstrom": 2.125, "formation_energy_ev_per_atom": -1.789, "static_dielectric_constant": 15.916, "refractive_index": 2.187, "bulk_modulus_gpa": 128.614, "shear_modulus_gpa": 48.61, "electronic_dielectric_constant": 4.493, "hse06_gap_between_levels_at_gamma_ev": 2.257, "failures": [], "structure_from_the_learned_potential": {"cubic_cell_side_angstrom": 10.95, "positions_angstrom": {"In": [[0.914, 0.486, 2.467], [7.528, 8.541, 10.346], [10.713, 8.832, 8.353], [10.917, 10.228, 5.484], [0.208, 6.488, 4.104], [9.218, 5.556, 9.602], [6.823, 3.389, 2.931], [10.118, 0.249, 10.444], [4.937, 4.357, 10.443], [1.349, 5.723, 9.508], [6.677, 1.231, 10.716], [1.857, 2.84, 10.609], [9.669, 2.491, 8.454], [4.64, 1.064, 5.092], [5.758, 6.468, 2.174], [0.576, 8.407, 0.891], [2.403, 5.463, 1.677], [3.926, 3.885, 7.542], [9.36, 2.24, 4.554], [10.486, 5.167, 6.864], [1.802, 1.171, 7.469], [8.762, 9.825, 2.71], [3.984, 5.459, 4.591], [2.728, 10.729, 10.673]], "O": [[6.513, 5.357, 6.603], [10.634, 6.715, 8.473], [4.791, 0.389, 0.849], [3.058, 1.89, 3.839], [4.302, 10.044, 4.113], [5.673, 1.625, 3.272], [2.508, 7.186, 8.582], [4.574, 8.379, 6.793], [9.417, 9.669, 6.811], [3.383, 3.632, 1.006], [10.92, 2.061, 0.3], [5.028, 4.549, 3.047], [10.374, 10.304, 1.431], [6.209, 10.547, 6.172], [7.594, 5.499, 2.989], [9.481, 0.18, 4.169], [6.809, 9.407, 3.36], [4.451, 8.189, 2.284], [3.775, 5.708, 6.573], [10.666, 3.608, 5.465], [1.196, 9.886, 3.848], [2.696, 1.403, 9.365], [1.5, 7.251, 2.598], [3.614, 0.318, 6.809], [5.449, 8.706, 10.891], [0.317, 2.409, 3.089], [7.707, 3.634, 5.008], [6.542, 9.026, 8.36], [0.059, 4.159, 8.776], [8.605, 4.208, 7.888], [10.907, 0.881, 8.458], [0.869, 4.578, 0.49], [0.789, 1.165, 5.613], [0.74, 9.686, 10.072], [2.147, 4.723, 3.761], [8.85, 4.691, 0.496], [5.715, 6.847, 4.291], [3.127, 7.513, 4.708], [10.341, 5.178, 2.686], [7.223, 7.827, 6.021], [9.697, 7.905, 2.995], [6.23, 0.533, 8.756], [5.926, 2.911, 0.81], [3.596, 9.476, 9.282], [7.362, 7.424, 1.2], [2.985, 4.304, 9.402], [8.245, 1.623, 6.96], [4.4, 6.031, 0.655], [7.781, 6.877, 9.065], [8.682, 2.581, 2.514], [9.929, 7.262, 0.152], [5.722, 3.51, 8.681], [1.233, 9.08, 6.816], [5.089, 6.339, 9.106], [1.08, 6.271, 5.974], [8.909, 9.8, 9.339], [9.438, 6.246, 5.397], [7.432, 10.362, 0.897], [2.12, 7.04, 0.088], [5.203, 2.832, 6.117], [2.299, 3.073, 6.591], [2.372, 1.3, 1.209], [2.244, 9.651, 1.468], [8.555, 1.647, 10.018]], "Sn": [[7.835, 10.614, 7.616], [10.224, 3.497, 1.528], [2.583, 7.475, 6.644], [3.9, 7.578, 10.143], [5.642, 9.714, 1.709], [1.513, 2.952, 4.72], [5.725, 8.83, 5.016], [6.3, 7.066, 7.706], [4.863, 10.191, 7.904], [9.015, 6.415, 1.755], [4.125, 2.084, 2.034], [6.953, 3.337, 6.972], [7.551, 5.983, 4.982], [2.789, 8.821, 3.259]]}}, "structure_relaxed_by_dft": {"cubic_cell_side_angstrom": 10.939, "positions_angstrom": {"In": [[0.892, 0.495, 2.492], [7.537, 8.535, 10.33], [10.721, 8.821, 8.346], [10.907, 10.205, 5.47], [0.205, 6.512, 4.1], [9.198, 5.529, 9.596], [6.806, 3.387, 2.906], [10.102, 0.246, 10.435], [4.928, 4.359, 10.441], [1.341, 5.726, 9.507], [6.672, 1.264, 10.673], [1.83, 2.838, 10.584], [9.684, 2.481, 8.392], [4.641, 1.057, 5.085], [5.748, 6.472, 2.177], [0.582, 8.402, 0.896], [2.402, 5.443, 1.693], [3.916, 3.875, 7.549], [9.326, 2.236, 4.57], [10.481, 5.169, 6.859], [1.811, 1.139, 7.454], [8.753, 9.821, 2.705], [3.978, 5.435, 4.61], [2.71, 10.72, 10.653]], "O": [[6.498, 5.348, 6.612], [10.606, 6.706, 8.468], [4.785, 0.408, 0.841], [3.049, 1.885, 3.838], [4.28, 10.029, 4.145], [5.664, 1.618, 3.262], [2.49, 7.192, 8.578], [4.58, 8.37, 6.788], [9.412, 9.642, 6.785], [3.377, 3.615, 0.995], [10.885, 2.056, 0.304], [5.002, 4.543, 3.043], [10.366, 10.29, 1.431], [6.223, 10.539, 6.152], [7.577, 5.493, 2.976], [9.479, 0.186, 4.157], [6.802, 9.427, 3.352], [4.468, 8.202, 2.285], [3.758, 5.702, 6.587], [10.645, 3.556, 5.528], [1.173, 9.84, 3.826], [2.704, 1.412, 9.347], [1.511, 7.238, 2.597], [3.624, 0.32, 6.804], [5.452, 8.696, 10.87], [0.31, 2.426, 3.098], [7.677, 3.65, 5.002], [6.556, 9.022, 8.352], [0.068, 4.142, 8.78], [8.594, 4.204, 7.874], [10.907, 0.857, 8.433], [0.859, 4.574, 0.506], [0.829, 1.131, 5.581], [0.749, 9.68, 10.064], [2.132, 4.709, 3.775], [8.832, 4.683, 0.506], [5.707, 6.842, 4.293], [3.126, 7.492, 4.7], [10.33, 5.182, 2.697], [7.235, 7.811, 6.012], [9.68, 7.902, 3.006], [6.233, 0.547, 8.724], [5.948, 2.935, 0.803], [3.602, 9.474, 9.268], [7.358, 7.444, 1.21], [2.978, 4.31, 9.401], [8.247, 1.619, 6.905], [4.394, 6.032, 0.662], [7.758, 6.85, 9.075], [8.671, 2.579, 2.526], [9.919, 7.257, 0.153], [5.724, 3.484, 8.688], [1.258, 9.105, 6.82], [5.077, 6.341, 9.096], [1.061, 6.309, 5.976], [8.917, 9.784, 9.319], [9.424, 6.205, 5.377], [7.441, 10.379, 0.873], [2.114, 7.035, 0.094], [5.187, 2.83, 6.108], [2.29, 3.061, 6.6], [2.34, 1.293, 1.211], [2.27, 9.628, 1.458], [8.55, 1.631, 9.937]], "Sn": [[7.844, 10.603, 7.597], [10.215, 3.498, 1.544], [2.589, 7.485, 6.64], [3.89, 7.578, 10.137], [5.653, 9.722, 1.68], [1.506, 2.944, 4.734], [5.735, 8.825, 5.006], [6.296, 7.063, 7.701], [4.872, 10.181, 7.894], [9.002, 6.412, 1.758], [4.098, 2.074, 2.039], [6.937, 3.328, 6.97], [7.533, 5.952, 4.981], [2.797, 8.811, 3.257]]}}, "run_times": ["melt and quench on the learned potential PET-MAD-S 1.6 (99 atoms): 5,874 s on 4 vCPUs (Intel Xeon).", "melt and quench on the learned potential PET-MAD-S 1.6, 2 runs (99 atoms): 2,923 to 5,347 s each on 16 vCPUs (AMD EPYC).", "r²SCAN response to a field in our DFT code, 4 runs (99 to 102 atoms): 30 to 36 s each on one H100."]}